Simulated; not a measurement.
{"formula": "PdF4", "space_group": "Fdd2", "property": "point defect", "of": {"defect": "interstitial Cu"}, "method": {"name": "HSE06 supercell at one k-point, with the atoms held where r²SCAN left them after a search in PBEsol, and corrected for its size", "program": "VASP 6.6.1, with our DFT code for the band gap and the permittivities, and pydefect 0.10.1 for the correction", "known_error": "Twelve levels of V to Ni in five semiconductors, none an oxide or halide, lay 0.2 eV too near the valence band on average and up to 0.75."}, "notes": ["Charges from +3 to −1 were calculated, in a supercell of 80 atoms whose images lie 10.8 Å apart. There, at one mean-value k-point, away from Γ, VASP relaxed 18 defect structures with PBEsol, and then, with r²SCAN, the best at each charge that the defect held. A relaxation stops, often at its first step in the second functional, once it is predicted to gain under 4 meV more in the first or 8 meV in the second, and that gain is counted. One that runs out of steps may have up to 50 meV left. The size correction (after Kumagai and Oba) uses a static permittivity of 3.6 to 5.6 by axis.", "VASP then ran HSE06 on five of the defect's structures and on the perfect cell, with the atoms held. Those are the states that were stable in r²SCAN or might become so, with any other spin that lay lowest in PBEsol but that neither of the two could hold, and the hybrid hasn't tested any other charge. The valence-band top is the perfect cell's highest level, moved by r²SCAN's step from its k-point to the true top, and the gap of 3.0 eV is HSE06's by our DFT code.", "Only its likeliest places were calculated, so a lower one may have been missed.", "The remaining notes are on the crystal's structure and ground state.", "In our tests on compounds of Rh, Ir, Pd, Pt or Au with oxygen or a halogen, the gap in r²SCAN was typically 30 to 50% narrower than HSE06's, which may itself be too wide."], "caution": "Some of these results are doubtful; see the notes after them.", "structure": {"cell": {"a": 9.16, "b": 9.426, "c": 5.794}, "sites": [["Pd", "8a", 0, 0, 0], ["F", "16b", 0.1132, 0.0895, 0.7807], ["F", "16b", 0.1144, 0.0915, 0.2589]], "relaxed_in": "r²SCAN", "starting_structure": "a measured one from the Crystallography Open Database"}, "values": {"stable_charges": null, "transition_levels": null}, "ground_state": {"method": "r²SCAN", "program": "our DFT code", "energy_above_hull_meV_per_atom": 0, "magnetic_order": "none"}, "notes_on_the_results": {"notes": ["Its levels in HSE06 aren't settled, since not every run finished soundly.", "Counting from the valence-band top, the study from r²SCAN's energies, in the same gap, has (+1/0) at 1.82 eV. That study's energy at a charge of 0 isn't plain r²SCAN's, whose self-interaction tends to spread a carrier. The trapped electron's energy is taken from its orbital, as calculated in the same structure without that carrier. Not all of that study's levels are settled.", "These further numbers aren't settled. By HSE06's own states, at +2, +1 and 0, the metastable (+1/0) lies 1.15 eV above the valence-band top, and (+2/0) lies 1.37 eV above the valence-band top."]}, "run_times": {"this_property": ["Our DFT code, r²SCAN single point (10 atoms, 72 k-points): 7 s on 4 vCPUs (AMD EPYC).", "Our DFT code, HSE06 single point with band energies (10 atoms, 5×5×5 k-mesh, bands at 3 k-points): 62 s on 16 vCPUs (AMD EPYC).", "Our DFT code, r²SCAN single point with band energies (10 atoms, 189 k-points, bands at 4 k-points): 12 s on 4 vCPUs (AMD EPYC).", "Our DFT code, r²SCAN DFPT Γ-point phonons, permittivity and Born charges with their ground state (10 atoms, 6×6×6 k-mesh, further k-points of its own for the field's response): 29 s on 16 vCPUs (AMD EPYC).", "pydefect, finite-size charge corrections, 30 runs: 2 to 3 s each on 4 vCPUs, summing to 69 s.", "Its runs, timed or not, include those on the perfect crystal, and the semilocal search for the defect's structures."]}}